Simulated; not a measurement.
{"film": "amorphous In–Ga–Zn oxide (In:Ga:Zn = 2:2:1)", "defect": "one added H", "series": "Added H atoms in amorphous In–Ga–Zn oxide (In:Ga:Zn = 2:2:1), from site to site", "method": "Plane-wave PAW DFT in our DFT code, at the one k-point (¼, ¼, ¼) and at the film's own fixed lattice. r²SCAN found the structures, with the middle of a smooth cutoff at 330 eV in the searches and then at 540 eV. HSE06, DD-PBE0 and HISS are single points at those structures, at 510 eV. DD-PBE0 has 1/ε∞ = 0.278 of exact exchange, by the film's calculated ε∞, and HISS is a double range-separated hybrid. An even number of electrons was relaxed without spin, and then tested for a lower magnetic state in r²SCAN, but in the hybrids only at saddles with a narrow gap. \"HSE06, relaxed\" is no single point, but has each structure converged again in HSE06. At each charge DFT relaxed starting structures about the site, and for a full shell that stayed there a learned potential proposed more. The lowest form at the site was taken, which needn't be the lowest in the cell. Where hops were searched, it then settled, step by step, into any lower minimum that it reaches with its electrons kept, either over less than 0.2 eV or, if that minimum is no hop away, by a way no higher than its lowest hop. Values are for the settled form unless they say otherwise. H was searched throughout one sphere, of radius 3.5 Å about an O, so its forms lie at different places. At +1 it's a hydroxyl. At −1 it was searched as H⁻ on metal, and separately as a hydroxyl beside two electrons that metals trap within 4.2 Å of the H, and a level takes the lower of those in each method unless it says otherwise. That second search mostly began by drawing two metals together as the O between them made way. It had no learned potential, hops or settling, so how fast its form arises is unknown, and charge 0 wasn't started from it. A hop moves an O or H by over 1.5 Å to another site, or changes what an H is bonded to. It keeps any trapped electrons at every minimum and saddle on its way, and in r²SCAN has a barrier back of at least 0.15 eV. Its barrier is r²SCAN's highest saddle over the start, with no zero-point energy or correction for images. Where it has several, those within 0.1 eV of that one were tested too, and some lower ones, as where its prefactor is large. Its rate adds the waiting time over any of them that lengthens the wait by a quarter or more in some method. An untested one may still be the slowest. A rate is along that one way, and counts no time in any minimum but the start. A hop's end may fall further. A single hop may be undone, so these aren't the activation energies of diffusion. Climbing-image nudged elastic bands (NEBs) ran towards the likeliest neighbouring minima. A saddle was sought at each hump, and any that converged was relaxed down both sides, until saddles, or NEBs with no hump, joined the two ends, or a few rounds had run. The lowest hops found are given, with each sort of end in turn. Rates are from harmonic transition-state theory with quantum modes and no thermal expansion, times Skodje and Truhlar's tunnelling factor for a parabolic barrier. A prefactor is one saddle's rate divided by exp(−barrier/kT), so it includes the zero-point energy, which the barrier leaves out. Every method's rate has r²SCAN's prefactor, in which any other mode within 15 cm⁻¹ of zero counts as 15. The modes are the whole cell's, at the lower cutoff. Structures and charges are r²SCAN's. In, Ga and Zn count as bonded to O within 2.65, 2.35 and 2.5 Å, and to H within 2.45, 2.2 and 2.25. A bond to O is broken or made if it passes that by 0.15 Å on both sides. Coordinates are in Å from the O, the vacant site, the H or the middle of two H.", "film's_making": "The film is modelled by 8 cubic, periodic and stoichiometric cells of 168 atoms, with no surface and no hydrogen of their own. A learned potential cooled each from a melt, at 10 K/ps from 1,900 to 700 K, at no pressure. r²SCAN relaxed the cells to zero pressure, though a cube keeps a shear stress of about 1 GPa, and aged them: it put a vacancy (neutral, and +2) or a proton at each O, or a hydride beside each metal atom, relaxed, undid that and relaxed again, and kept any form that was over 0.04 eV lower with no O–O or metal–metal bond. A wider search can still find lower ones. A sputtered or ALD film isn't made so, and its structure may differ.", "known_errors": "At 34 sites r²SCAN's search was repeated with twice the effort and another seed. Of their 50 lowest barriers, 37 stayed within 0.05 eV. The rest moved by a median of 24%, and three several-fold, mostly as the defect began in another form. At the full cutoff and with opposite finite differences, 12 hops' r²SCAN prefactors moved by 0.08 of a decade (root mean square; 20%), but the harmonic approximation itself wasn't tested. Converged again in cells eight times as large, in r²SCAN at the lower cutoff, 61 barriers moved by 0.10 eV (root mean square; 12% of their mean), and most where the defect rearranges the film widely. Nine more had saddles whose filled level lay over r²SCAN's conduction edge or within 0.3 eV of it, and at least four of those ionised. Even with their electrons kept at the defect, the nine fell by 25% on average (17% in HSE06 at those structures), and two by over 75%. At the same structures, 31 r²SCAN barriers differed in VASP by 0.05 eV (root mean square; 6%). Against the RPA at the same structures, 36 barriers of defects with H were on average 12% lower in r²SCAN, and 7 to 8% in HSE06 and DD-PBE0, while HISS's scattered by 12%. For 24 of bare vacancies, the root mean square difference was 5% in HSE06 and DD-PBE0, 10% in r²SCAN and 14% in HISS. ", "lab_check": "We found no measurement of single hops in a film, or of H⁻'s, so only H⁺'s long-range diffusion was tested. For H⁺ in crystalline In₂O₃, HSE06's diffusivity at 450 °C was 6 times the measured one, within our bar of 30 times, but its activation energy was 44% (0.21 eV) too high, which misses our bar of 25%. In amorphous InGaZnO₄, HSE06's diffusivity (a geometric mean of eight cells) was off from four measured ones by a factor of 12 (from the logarithms' root mean square), within the bar of 30, being about 12 times too low at 100 °C and 19 times too high at 400. Its activation energy was 54% (0.44 eV) over the slope through those four, which misses the bar of 25%, and the other methods' were 46 to 68% over. The search was widened after the first comparison, in which HSE06 had a factor of 14 and 61%. The four are from one study, by way of a later paper's figure, of films rich in H whose ratio we took to be 1:1:1, and don't lie on one line: deuterium's slope up to 200 °C is 0.89 eV, and H's from 300 °C is 1.29. In crystalline ZnO, where we set no bar as measured slopes disagree, HSE06's diffusivity at 300 °C was about 85 times two measured ones, which traps may lower. Models of films' anneals and transistors' drift that were built on like calculations have missed their tests against measurements.", "cell": {"atoms": "In28 Ga28 Zn14 O98", "side_Å": 12.92, "film's_density_g/cm³": 5.88}, "site": "cell 1, site 137, an O that was chosen at random, apart from its cell's others", "charges": [{"charge": "+1", "start": {"hydrogen_is": "a hydroxyl", "hydrogen": [{"nearest_O_Å": 0.971, "next_O_Å": 2.05, "between_those_O_Å": 2.98, "nearest_O's_metals": "Ga at 1.91 Å (5 O), Zn at 2.08 Å (5 O)", "Bader_charge_e": 0.59}]}, "search": "16 relaxations at neighbouring places, 41 NEBs and 50 saddles", "hops": [{"hop": "the proton moves to another O", "saddles_on_the_way": 1, "H_moves_Å": [1.09], "film's_change": {"furthest_move": "O by 1.15 Å", "move_over_0.5_Å": "7 O, 1 In, 1 Zn and 2 Ga", "bonds_broken": "3 In–O, 2 Ga–O and 2 Zn–O", "bonds_made": "3 In–O, 4 Ga–O and 1 Zn–O"}, "saddle": {"its_unstable_mode_moves_most": "H", "hydrogen": [{"nearest_O_Å": 1.202, "next_O_Å": 1.25, "between_those_O_Å": 2.43, "nearest_O's_metals": "Ga at 1.90 Å (5 O), Zn at 2.07 Å (5 O), In at 2.19 Å (6 O)", "Bader_charge_e": 0.61}], "atoms_within_3.5_Å_of_the_moving_H_xyz": "H 0.00 0.00 0.00; O 0.66 0.80 -0.61; O -0.83 -0.84 0.39; Ga -0.44 -2.11 -0.93; Ga -0.57 1.16 -2.01; O -1.59 1.96 -0.39; In 0.33 2.52 0.70; O -0.25 -0.79 -2.54; O -0.06 1.28 2.44; O 1.48 -2.19 -1.12; O 1.53 -1.23 2.28; Zn 2.70 1.08 -0.81; In -0.73 -1.88 2.28; O 2.42 1.57 1.09; Ga 1.74 0.65 2.50; Ga -2.84 1.12 0.68; Ga 1.56 -1.23 -2.74; In 2.78 -1.93 0.61", "imaginary_wavenumber_cm⁻¹": 801}, "end": {"hydrogen_is": "a hydroxyl", "hydrogen": [{"nearest_O_Å": 0.995, "next_O_Å": 1.76, "between_those_O_Å": 2.73, "nearest_O's_metals": "Ga at 1.91 Å (5 O), In at 2.19 Å (6 O)", "Bader_charge_e": 0.62}]}, "end_over_the_start_eV": {"r²SCAN": 0.19, "HSE06": 0.16, "DD-PBE0": 0.16, "HISS": 0.13, "HSE06, relaxed": 0.17}, "barrier_eV": {"r²SCAN": 0.79, "HSE06": 0.81, "DD-PBE0": 0.84, "HISS": 0.92, "HSE06, relaxed": 0.8}, "barrier's_range_across_methods": {"eV": 0.13, "percent_of_their_mean": 15}, "zero-point_change_eV": -0.12, "rates": {"100 °C": {"prefactor_THz": 210.0, "log10_of_the_rate_per_second": {"r²SCAN": 3.6, "HSE06": 3.3, "DD-PBE0": 3.0, "HISS": 1.9, "HSE06, relaxed": 3.5}, "range_in_decades": 1.7, "H's_rate_over_D's": 4.6}, "250 °C": {"prefactor_THz": 62.0, "log10_of_the_rate_per_second": {"r²SCAN": 6.2, "HSE06": 6.0, "DD-PBE0": 5.7, "HISS": 5.0, "HSE06, relaxed": 6.0}, "range_in_decades": 1.2, "H's_rate_over_D's": 3.0}, "400 °C": {"prefactor_THz": 33.0, "log10_of_the_rate_per_second": {"r²SCAN": 7.6, "HSE06": 7.4, "DD-PBE0": 7.2, "HISS": 6.6, "HSE06, relaxed": 7.5}, "range_in_decades": 1.0, "H's_rate_over_D's": 2.4}}}, {"hop": "the proton moves to another O", "saddles_on_the_way": 3, "H_moves_Å": [4.27], "film's_change": {"furthest_move": "O by 1.37 Å", "move_over_0.5_Å": "7 O, 2 In, 3 Zn and 1 Ga", "bonds_broken": "4 In–O, 1 Ga–O and 4 Zn–O", "bonds_made": "5 In–O, 2 Ga–O and 3 Zn–O"}, "saddle": {"its_unstable_mode_moves_most": "H", "hydrogen": [{"nearest_O_Å": 0.967, "next_O_Å": 2.08, "between_those_O_Å": 2.77, "nearest_O's_metals": "Ga at 1.90 Å (4 O), In at 2.18 Å (5 O)", "Bader_charge_e": 0.56}], "atoms_within_3.5_Å_of_the_moving_H_xyz": "H 0.00 0.00 0.00; O -0.08 -0.70 -0.66; O -1.56 1.02 0.94; Zn -0.03 0.50 2.06; Ga -1.24 -2.10 -0.09; In -1.02 0.50 -2.21; O 0.98 -1.18 2.13; O 1.74 1.89 -1.08; Zn 2.28 -1.85 0.91; O 1.18 2.12 2.04; In -1.58 2.86 -0.12; O -2.85 1.11 -1.21; O -2.96 -1.48 0.22; Ga 1.58 3.00 0.37; Ga -3.40 0.43 0.51", "imaginary_wavenumber_cm⁻¹": 313}, "end": {"hydrogen_is": "a hydroxyl", "hydrogen": [{"nearest_O_Å": 0.97, "next_O_Å": 2.65, "between_those_O_Å": 3.46, "nearest_O's_metals": "Ga at 1.95 Å (4 O), Zn at 2.25 Å (5 O), In at 2.26 Å (5 O)", "Bader_charge_e": 0.58}]}, "end_over_the_start_eV": {"r²SCAN": 0.84, "HSE06": 0.86, "DD-PBE0": 0.88, "HISS": 0.96, "HSE06, relaxed": 0.87}, "barrier_eV": {"r²SCAN": 1.22, "HSE06": 1.24, "DD-PBE0": 1.26, "HISS": 1.33, "HSE06, relaxed": 1.23}, "barrier's_range_across_methods": {"eV": 0.1, "percent_of_their_mean": 8}, "zero-point_change_eV": -0.04, "other_saddles_that_slow_it": [{"over_r²SCAN's_highest_eV": {"r²SCAN": -0.08, "HSE06": -0.03, "DD-PBE0": -0.03, "HISS": 0.0}, "imaginary_wavenumber_cm⁻¹": 164, "zero-point_change_eV": -0.04, "prefactor_THz": {"100 °C": 14.0, "250 °C": 12.0, "400 °C": 12.0}}], "rates": {"100 °C": {"prefactor_THz": 76.0, "log10_of_the_rate_per_second": {"r²SCAN": -2.8, "HSE06": -3.3, "DD-PBE0": -3.6, "HISS": -4.8, "HSE06, relaxed": -3.2}, "range_in_decades": 2.0, "H's_rate_over_D's": 1.4}, "250 °C": {"prefactor_THz": 69.0, "log10_of_the_rate_per_second": {"r²SCAN": 1.8, "HSE06": 1.3, "DD-PBE0": 1.1, "HISS": 0.2, "HSE06, relaxed": 1.4}, "range_in_decades": 1.5, "H's_rate_over_D's": 1.3}, "400 °C": {"prefactor_THz": 66.0, "log10_of_the_rate_per_second": {"r²SCAN": 4.3, "HSE06": 3.9, "DD-PBE0": 3.7, "HISS": 3.1, "HSE06, relaxed": 4.0}, "range_in_decades": 1.2, "H's_rate_over_D's": 1.2}}, "notes": ["Its rates, and H's over D's (in r²SCAN), count the other saddle given too, while the barrier and the prefactor beside them are those of r²SCAN's highest alone. A height over it is from single points at both saddles, as the search left them, with spin tested only at a narrow gap. Relaxed HSE06 takes HSE06's."]}, {"hop": "the proton moves to another O", "saddles_on_the_way": 4, "at_the_highest": "a rearrangement on the way", "H_moves_Å": [1.22], "film's_change": {"furthest_move": "O by 1.43 Å", "move_over_0.5_Å": "7 O, 1 In, 2 Zn and 1 Ga", "bonds_broken": "3 In–O, 1 Ga–O and 3 Zn–O", "bonds_made": "4 In–O, 2 Ga–O and 2 Zn–O"}, "saddle": {"its_unstable_mode_moves_most": "H", "hydrogen": [{"nearest_O_Å": 0.979, "next_O_Å": 1.73, "between_those_O_Å": 2.6, "nearest_O's_metals": "Ga at 1.91 Å (6 O), In at 2.17 Å (6 O), In at 2.37 Å (7 O)", "Bader_charge_e": 0.6}], "atoms_within_3.5_Å_of_the_moving_H_xyz": "H 0.00 0.00 0.00; O -0.50 0.62 -0.57; O 0.71 -0.26 1.55; Zn 2.03 -0.42 -0.07; In -1.07 1.25 1.65; Ga -2.11 -0.11 -1.29; O 1.40 -0.99 -1.86; O -2.72 0.29 0.64; O 0.01 2.80 0.54; O -1.44 -2.05 -1.48; In 0.02 2.20 -1.96; Ga 0.37 -2.51 -1.74; O -1.21 0.45 -2.93; O 2.95 1.27 0.04; Ga 0.39 -0.85 3.27; O 0.26 -3.45 -0.12", "imaginary_wavenumber_cm⁻¹": 89}, "end": {"hydrogen_is": "a hydroxyl", "hydrogen": [{"nearest_O_Å": 0.978, "next_O_Å": 2.3, "between_those_O_Å": 3.21, "nearest_O's_metals": "Ga at 1.93 Å (4 O), Zn at 2.16 Å (5 O), In at 2.41 Å (7 O)", "Bader_charge_e": 0.58}]}, "end_over_the_start_eV": {"r²SCAN": 0.75, "HSE06": 0.82, "DD-PBE0": 0.85, "HISS": 0.97, "HSE06, relaxed": 0.82}, "barrier_eV": {"r²SCAN": 1.24, "HSE06": 1.21, "DD-PBE0": 1.22, "HISS": 1.24, "HSE06, relaxed": 1.21}, "barrier's_range_across_methods": {"eV": 0.04, "percent_of_their_mean": 3}, "zero-point_change_eV": -0.02, "other_saddles_that_slow_it": [{"over_r²SCAN's_highest_eV": {"r²SCAN": -0.01, "HSE06": 0.04, "DD-PBE0": 0.06, "HISS": 0.15}, "imaginary_wavenumber_cm⁻¹": 625, "zero-point_change_eV": -0.14, "prefactor_THz": {"100 °C": 140.0, "250 °C": 47.0, "400 °C": 26.0}}, {"over_r²SCAN's_highest_eV": {"r²SCAN": -0.09, "HSE06": 0.0, "DD-PBE0": 0.01, "HISS": 0.08}, "imaginary_wavenumber_cm⁻¹": 164, "zero-point_change_eV": -0.04, "prefactor_THz": {"100 °C": 14.0, "250 °C": 12.0, "400 °C": 12.0}}], "rates": {"100 °C": {"prefactor_THz": 3.3, "log10_of_the_rate_per_second": {"r²SCAN": -4.2, "HSE06": -3.9, "DD-PBE0": -4.1, "HISS": -5.1, "HSE06, relaxed": -4.0}, "range_in_decades": 1.2, "H's_rate_over_D's": 1.3}, "250 °C": {"prefactor_THz": 2.8, "log10_of_the_rate_per_second": {"r²SCAN": 0.5, "HSE06": 0.7, "DD-PBE0": 0.6, "HISS": -0.1, "HSE06, relaxed": 0.6}, "range_in_decades": 0.8, "H's_rate_over_D's": 1.3}, "400 °C": {"prefactor_THz": 2.6, "log10_of_the_rate_per_second": {"r²SCAN": 3.1, "HSE06": 3.2, "DD-PBE0": 3.1, "HISS": 2.6, "HSE06, relaxed": 3.2}, "range_in_decades": 0.6, "H's_rate_over_D's": 1.2}}, "notes": ["Its rates, and H's over D's (in r²SCAN), count the other saddles given too, while the barrier and the prefactor beside them are those of r²SCAN's highest alone. A height over it is from single points at both saddles, as the search left them, with spin tested only at a narrow gap. Relaxed HSE06 takes HSE06's."]}]}, {"charge": "−1", "start": {"hydrogen_is": "H on metal", "hydrogen": [{"nearest_O_Å": 2.618, "its_metals": "In at 1.89 Å (5 O), In at 1.92 Å (5 O)", "Bader_charge_e": -0.48}]}, "search": "22 relaxations at neighbouring places, 12 NEBs and 18 saddles", "ionising": "It can give electrons to the conduction band, as it becomes a hydroxyl. In r²SCAN the lowest such way found has its top 1.22 eV over the start. That is only an upper bound, and has no rate, since the band lies well over its true edge at this k-point.", "hops": [{"hop": "H moves among the metals", "saddles_on_the_way": 1, "H_moves_Å": [2.65], "film's_change": {"furthest_move": "O by 0.71 Å", "move_over_0.5_Å": "1 O", "bonds_made": "1 In–O"}, "saddle": {"its_unstable_mode_moves_most": "H", "hydrogen": [{"nearest_O_Å": 2.357, "its_metals": "Zn at 1.79 Å (4 O), In at 2.40 Å (5 O)", "Bader_charge_e": -0.48}], "atoms_within_3.5_Å_of_the_moving_H_xyz": "H 0.00 0.00 0.00; Zn 1.05 1.39 -0.40; Ga -1.85 1.02 -0.90; O -2.20 0.29 0.79; In -0.68 0.45 2.25; O 0.50 2.02 1.40; O 1.65 0.25 -1.91; O -0.77 2.54 -1.10; O 1.21 -2.65 -0.14; O -1.64 0.39 -2.64; Zn 0.19 0.08 -3.15; In 2.42 -1.69 1.24; O 2.86 0.29 1.80; O -1.10 -1.57 2.84; In 2.11 -1.95 -1.90", "imaginary_wavenumber_cm⁻¹": 391}, "end": {"hydrogen_is": "H on metal", "hydrogen": [{"nearest_O_Å": 2.49, "its_metals": "Ga at 1.58 Å (4 O)", "Bader_charge_e": -0.39}]}, "end_over_the_start_eV": {"r²SCAN": 0.35, "HSE06": 0.39, "DD-PBE0": 0.39, "HISS": 0.43, "HSE06, relaxed": 0.39}, "barrier_eV": {"r²SCAN": 0.88, "HSE06": 0.91, "DD-PBE0": 0.93, "HISS": 1.04, "HSE06, relaxed": 0.91}, "barrier's_range_across_methods": {"eV": 0.16, "percent_of_their_mean": 17}, "zero-point_change_eV": -0.07, "rates": {"100 °C": {"prefactor_THz": 51.0, "log10_of_the_rate_per_second": {"r²SCAN": 1.9, "HSE06": 1.4, "DD-PBE0": 1.2, "HISS": -0.3, "HSE06, relaxed": 1.4}, "range_in_decades": 2.2, "H's_rate_over_D's": 1.8}, "250 °C": {"prefactor_THz": 35.0, "log10_of_the_rate_per_second": {"r²SCAN": 5.1, "HSE06": 4.8, "DD-PBE0": 4.6, "HISS": 3.6, "HSE06, relaxed": 4.8}, "range_in_decades": 1.5, "H's_rate_over_D's": 1.5}, "400 °C": {"prefactor_THz": 29.0, "log10_of_the_rate_per_second": {"r²SCAN": 6.9, "HSE06": 6.7, "DD-PBE0": 6.5, "HISS": 5.7, "HSE06, relaxed": 6.7}, "range_in_decades": 1.2, "H's_rate_over_D's": 1.4}}}, {"hop": "H moves among the metals", "saddles_on_the_way": 1, "H_moves_Å": [3.4], "film's_change": {"furthest_move": "O by 0.86 Å", "move_over_0.5_Å": "2 O", "bonds_broken": "1 In–O", "bonds_made": "1 Ga–O"}, "saddle": {"its_unstable_mode_moves_most": "H", "hydrogen": [{"nearest_O_Å": 2.336, "its_metals": "In at 1.86 Å (5 O), Ga at 2.19 Å (4 O)", "Bader_charge_e": -0.46}], "atoms_within_3.5_Å_of_the_moving_H_xyz": "H 0.00 0.00 0.00; In 0.05 -1.40 -1.22; Ga -1.95 -0.25 0.97; O -0.76 0.61 2.12; O -2.10 -1.02 -0.75; O 2.03 -0.71 -1.41; In -0.20 2.49 1.22; O 1.10 -2.42 0.88; O -1.53 2.32 -0.45; O 2.13 0.29 1.86; In 0.70 -0.83 2.73; In 3.04 0.44 -0.01; O -0.49 -1.04 -3.18; O -2.10 -1.97 1.81", "imaginary_wavenumber_cm⁻¹": 134}, "end": {"hydrogen_is": "H on metal", "hydrogen": [{"nearest_O_Å": 2.264, "its_metals": "In at 1.73 Å (4 O)", "Bader_charge_e": -0.39}]}, "end_over_the_start_eV": {"r²SCAN": 0.98, "HSE06": 1.02, "DD-PBE0": 1.05, "HISS": 1.24, "HSE06, relaxed": 1.03}, "barrier_eV": {"r²SCAN": 1.21, "HSE06": 1.32, "DD-PBE0": 1.37, "HISS": 1.64, "HSE06, relaxed": 1.33}, "barrier's_range_across_methods": {"eV": 0.43, "percent_of_their_mean": 31}, "zero-point_change_eV": -0.09, "rates": {"100 °C": {"prefactor_THz": 69.0, "log10_of_the_rate_per_second": {"r²SCAN": -2.5, "HSE06": -4.0, "DD-PBE0": -4.7, "HISS": -8.3, "HSE06, relaxed": -4.2}, "range_in_decades": 5.8, "H's_rate_over_D's": 1.2}, "250 °C": {"prefactor_THz": 44.0, "log10_of_the_rate_per_second": {"r²SCAN": 2.0, "HSE06": 0.9, "DD-PBE0": 0.4, "HISS": -2.1, "HSE06, relaxed": 0.8}, "range_in_decades": 4.1, "H's_rate_over_D's": 1.2}, "400 °C": {"prefactor_THz": 36.0, "log10_of_the_rate_per_second": {"r²SCAN": 4.5, "HSE06": 3.7, "DD-PBE0": 3.3, "HISS": 1.3, "HSE06, relaxed": 3.6}, "range_in_decades": 3.2, "H's_rate_over_D's": 1.1}}}]}], "note_on_the_runs": "A run of rough relaxations has up to four, with the time of all and the steps of the longest.", "run_times": ["rough r²SCAN relaxations of a search, in our DFT code, 10 runs (169 atoms): 168 to 553 s each on 8 vCPUs (AMD EPYC).", "rough r²SCAN bands, with their saddles and descents, in our DFT code, 53 runs (169 atoms): 166 to 2,508 s each on 8 vCPUs (AMD EPYC).", "r²SCAN saddle search and single point, in our DFT code, 6 runs (169 atoms): 260 to 338 s each on 8 vCPUs (AMD EPYC, Intel Xeon).", "single points in HSE06, DD-PBE0, HISS, with the search for lower states, in our DFT code, 9 runs (169 atoms): 37 to 86 s each on one H200.", "HSE06 saddle search and single point, in our DFT code, 5 runs (169 atoms): 28 to 37 s each on one H200.", "r²SCAN relaxation and single point, in our DFT code, 5 runs (169 atoms): 228 to 316 s each on 8 vCPUs (AMD EPYC).", "HSE06 relaxation and single point, in our DFT code, 5 runs (169 atoms): 23 to 32 s each on one H200.", "the whole cell's rough r²SCAN force constants, by finite differences, in our DFT code, 5 runs (169 atoms): 172 to 252 s each on one H200.", "the whole cell's rough r²SCAN force constants, by finite differences, in our DFT code, 4 runs (169 atoms): 184 to 221 s each on one H100.", "single points in HSE06, DD-PBE0, HISS, with the search for lower states, in our DFT code (169 atoms): 45 s on one H100.", "single points in r²SCAN, HSE06, DD-PBE0, HISS, with the search for lower states, in our DFT code, 4 runs (169 atoms): 41 to 67 s each on one H100."]}